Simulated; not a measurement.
{"formula": "Nb2O5", "space_group": "C2/m", "property": "self-trapping of a carrier as a small polaron", "of": {"carrier": "electron"}, "method": {"name": "r²SCAN supercell at one k-point, searched from several distortions in PBEsol, with the carrier's self-interaction avoided by taking its energy from an orbital of the distorted, neutral cell and its forces from a run with a twentieth of it, and corrected for the cell's size", "program": "VASP 6.6.1, with our DFT code for the permittivities, and pydefect 0.10.1 for the correction", "known_error": "In 34 cases in oxides and halides, of which only three were free holes, it agreed with measurement on whether a carrier traps itself."}, "notes": ["A starting distortion around a single atom was calculated for Nb, and for no other element.", "The remaining notes are on the crystal's structure and ground state.", "The gap in r²SCAN is typically 20 to 30% too narrow, by our tests."], "caution": "The crystal's structure or ground state is in some doubt; see the notes after the results.", "values": {"trapping_energy_eV": 0.0}, "structure": {"cell": {"a": 12.895, "b": 3.824, "c": 3.983, "beta": 90.7}, "sites": [["Nb", "4i", 0.1463, 0, 0.0664], ["O", "2a", 0, 0, 0], ["O", "4i", 0.1487, 0, 0.512], ["O", "4i", 0.3152, 0, 0.996]], "relaxed_in": "r²SCAN", "starting_structure": "a calculated one from the Materials Project"}, "ground_state": {"method": "r²SCAN", "program": "our DFT code", "energy_above_hull_meV_per_atom": 8, "magnetic_order": "none"}, "notes_on_the_results": {"notes": ["The supercell has 63 atoms, and its images lie 9.5 Å apart. In that cell, at one mean-value k-point, away from Γ, VASP relaxed two starting distortions with PBEsol, and then with r²SCAN the lowest that stayed localised. In r²SCAN, at that k-point, the undistorted cell's lowest empty orbital is 88% on Nb and 12% on O, counting only what lies within spheres about the atoms, which would miss much of it if it is s-like. The electron's level is the energy of the lowest empty orbital of the distorted, neutral cell.", "A localised electron is only metastable, and costs 0.06 eV more than a free one at the conduction-band bottom. So the trapping energy is given as 0, though that cost is within this method's error. Its level lies 0.45 eV below that edge, and the distortion costs 0.51 eV.", "37% of its orbital is on one Nb, with 29% on another Nb nearby. The first Nb's 6 bonds to O, of 1.79 to 2.19 Å, lengthen by between 0.01 and 0.05 Å.", "These energies already include pydefect's correction for the cell's small size, mostly for the ions' polarisation beyond it. It lowers the electron's energy by 0.33 eV and deepens its level by 0.62 eV, but those parts depend on the supercell, and only the totals belong to the crystal. The correction uses a high-frequency permittivity of 4.6 to 4.9 by axis, and a static permittivity of 12 to 27 by axis.", "The remaining notes are on the crystal's structure and ground state.", "The crystal lies 8 meV per atom above another structure of this formula, a measured one (COD 1528678) in space group C2/c."]}, "run_times": {"this_property": ["Our DFT code, r²SCAN single point (7 atoms, 100 k-points): 2 s on 4 vCPUs (AMD EPYC 9R45).", "Our DFT code, r²SCAN DFPT Γ-point phonons, permittivity and Born charges with their ground state (7 atoms, 100 k-points, further k-points of its own for the field's response): 43 s on 4 vCPUs (Intel Xeon 6975P-C).", "pydefect, finite-size charge corrections, 3 runs: 2 to 3 s each on 4 vCPUs, summing to 8 s."]}}